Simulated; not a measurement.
{"formula": "Au6ZnGa2", "space_group": "C2/m", "property": "electric field gradients and quadrupole couplings", "method": {"name": "r²SCAN", "program": "dft", "known_error": "These runs use's own PAW data, which differ from the ground state's."}, "notes": ["The gradients are for atoms at rest. Vzz is the tensor's principal value of largest size. A coupling is the size of eQVzz/h, for the isotope's tabulated quadrupole moment Q (Stone, IAEA, INDC(NDS)-0833, 2021). A site's number counts its element's sites in the structure's order.", "Spin–orbit coupling is left out, which can move the gradients at and beside Au. In our tests it moved some heavy elements' by next to nothing, and Bi's in Bi₂Se₃ by over half."], "caution": "Some of these results are doubtful; see the notes after them.", "values": {"sites": {"Au1": {"Vzz_1e21_V_per_m2": -11.7, "asymmetry": 0.13, "Vzz_axis": "at 48° to its shortest bond (to Zn)", "isotope": "197Au", "quadrupole_coupling_size_MHz": 155, "highest_NQR_line_MHz": 77.5}, "Au2": {"Vzz_1e21_V_per_m2": 10.0, "asymmetry": 0.34, "Vzz_axis": "at 65° to its shortest bond (to Ga)", "isotope": "197Au", "quadrupole_coupling_size_MHz": 133, "highest_NQR_line_MHz": 67.5}, "Au3": {"Vzz_1e21_V_per_m2": 8.21, "asymmetry": 0.71, "Vzz_axis": "at 74° to its shortest bond (to Ga)", "isotope": "197Au", "quadrupole_coupling_size_MHz": 109, "highest_NQR_line_MHz": 58.7}, "Zn": {"Vzz_1e21_V_per_m2": 8.22, "asymmetry": 0.61, "isotope": "67Zn", "quadrupole_coupling_size_MHz": 24.3, "highest_NQR_line_MHz": 6.85}, "Ga": {"Vzz_1e21_V_per_m2": 5.21, "asymmetry": 0.21, "isotope": "69Ga", "quadrupole_coupling_size_MHz": 21.5, "highest_NQR_line_MHz": 10.9}}}, "structure": {"cell": {"a": 11.859, "b": 4.15, "c": 7.673, "beta": 116.22}, "sites": [["Au", "4i", 0.048, 0, 0.3617], ["Au", "4i", 0.2948, 0, 0.4092], ["Au", "4i", 0.4049, 0, 0.1096], ["Zn", "2a", 0, 0, 0], ["Ga", "4i", 0.2059, 0, 0.7917]], "relaxed_in": "r²SCAN", "starting_structure": "a calculated one from the Alexandria database"}, "ground_state": {"method": "r²SCAN", "program": "dft", "energy_above_hull_meV_per_atom": 79, "magnetic_order": "none"}, "notes_on_the_results": {"notes": ["By Löwdin's projections in the DFT code, Au1's d orbitals hold 9.73 electrons, and dxy + dx²−y² − (dxz + dyz)/2 − dz² is +0.05, with z along the axis of Vzz; Au2's d orbitals hold 9.69 electrons, and dxy + dx²−y² − (dxz + dyz)/2 − dz² is −0.04, with z along the axis of Vzz; Au3's d orbitals hold 9.69 electrons, and dxy + dx²−y² − (dxz + dyz)/2 − dz² is −0.02, with z along the axis of Vzz. These counts move charge from anions to cations, so they compare only between sites with like neighbours, and to about 0.03 electron. A positive imbalance makes Vzz more positive, but uneven p orbitals, which aren't counted, often outweigh it.", "The gradient at Au1, Au2 and Au3 is less sure than the known error says. Those of linear gold(I) were 11 to 38% too small, and those of square-planar gold(III) up to 1.9 mm/s off, most of all where the measured one is near zero.", "At Zn and Ga, a coarser mesh of k-points may change the gradient by up to a quarter, or by 0.04 × 10²¹ V/m² where it is small."]}, "run_times": {"this_property": ["r²SCAN single point with electric field gradients (9 atoms, 2,400 k-points): 87 s on 16 vCPUs (Intel Xeon).", "r²SCAN single point with electric field gradients on a coarser k-mesh as a check (9 atoms, 1,280 k-points): 57 s on 16 vCPUs (Intel Xeon).", "r²SCAN single point (9 atoms, 525 k-points): 27 s on 16 vCPUs (Intel Xeon).", "Together these used 46 vCPU-minutes."]}}